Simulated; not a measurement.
{"formula": "HgZnPdF6", "space_group": "P-31c", "property": "magnetic ground state among collinear orders", "method": {"name": "r²SCAN", "program": "dft", "known_error": "On insulators without a U in our tests, it told rightly whether a magnet has a net moment or is an antiferromagnet in 124 of 135, missed measured ordered moments by 0.4 μB on average, and gave an order to 9 of 22 that really have none. Its competing phases and elements may have used any of our builds. Put on one zero, their energies agreed within 0.13 meV per atom in nine of ten, but about one magnetic run in fifty ended in another state."}, "notes": ["The moments are spins alone, and a site's is that within a sphere whose radius is about 0.4 of its atom's shortest bond.", "The values with spin–orbit coupling rest on a further run, with no atom moved and the spins started along c. All the others leave it out."], "caution": "Some of these results are doubtful; see the notes after them.", "values": {"magnetic_order": "antiferromagnetic", "kind_of_order_is_decided_in_this_method": true, "net_moment_μB_per_formula_unit": 0.0, "site_moments_μB": {"Pd": [1.41, -1.41], "F": [0.07, -0.07]}, "with_spin_orbit": {"sizes_of_spin_moments_μB": {"Pd": 1.41}}, "without_it_on_the_same_k_points": {"sizes_of_spin_moments_μB": {"Pd": 1.41}}, "list_of_orders": [{"order": "spins opposed in 2/3 of the Pd–Pd pairs at 5.50 Å and 2/3 at 5.74 Å", "energy_meV_per_magnetic_atom": -1.7}, {"order": "the ground state's order (spins opposed in none of the Pd–Pd pairs at 5.50 Å and all at 5.74 Å)", "energy_meV_per_magnetic_atom": -1.6}, {"order": "spins opposed in 2/3 of the Pd–Pd pairs at 5.50 Å and half at 5.74 Å", "energy_meV_per_magnetic_atom": -1.4}, {"order": "spins opposed in 2/3 of the Pd–Pd pairs at 5.50 Å and 1/3 at 5.74 Å", "energy_meV_per_magnetic_atom": -1.1}, {"order": "parallel spins", "energy_meV_per_magnetic_atom": 0}]}, "structure": {"cell": {"a": 5.497, "c": 9.576}, "sites": [["Hg", "2b", 0, 0, 0], ["Zn", "2c", "1/3", "2/3", 0.25], ["Pd", "2d", "2/3", "1/3", 0.25], ["F", "12i", 0.02, 0.36, 0.1349]], "relaxed_in": "r²SCAN", "starting_structure": "a calculated one from the Alexandria database"}, "ground_state": {"method": "r²SCAN", "program": "dft", "energy_above_hull_meV_per_atom": 38}, "notes_on_the_results": {"notes": ["By their coarse meshes of k-points, the list's energies can be several meV off.", "Spins are parallel out to 5.50 Å, and opposed in all of the Pd–Pd pairs at 5.74 Å and in all at 7.95 Å. The spins form alternating (001) layers, 4.8 Å apart.", "This is the lowest state found from seven collinear starts. The list's distances and energies, per Pd, are from rougher runs with fewer k-points, on the structure relaxed from parallel spins. With the full k-points, and relaxed only where that promised a gain, this state lies 1.6 meV per Pd below parallel spins. Relaxing this order promised next to no gain, so its structure is the one to which the parallel start relaxed. The order that is lowest in the list has no final run to set against this one, so the pattern of the opposed spins is in doubt. The list leaves out further states, from −0.8 up.", "Without a U, the gap in r²SCAN of a compound with moments on an open d shell can be several times too narrow."]}}